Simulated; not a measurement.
{"formula": "Pd5SbSe2", "space_group": "I4/mmm", "property": "electric field gradients and quadrupole couplings", "method": {"name": "r²SCAN+rVV10", "program": "dft", "known_error": "In our tests on 74 crystals, 83 quadrupole couplings of various elements lay typically 10% from the measured ones, and within 25% four times in five, though small ones can be far off."}, "notes": ["The gradients are for atoms at rest. Vzz is the tensor's principal value of largest size. A coupling is the size of eQVzz/h, for the isotope's tabulated quadrupole moment Q (Stone, IAEA, INDC(NDS)-0833, 2021). A site's number counts its element's sites in the structure's order.", "Spin–orbit coupling is left out, which can move the gradients at and beside Sb. In our tests it moved some heavy elements' by next to nothing, and Bi's in Bi₂Se₃ by over half."], "caution": "Some of these results are doubtful; see the notes after them.", "structure": {"cell": {"a": 4.07, "c": 17.718}, "sites": [["Pd", "2a", 0, 0, 0], ["Pd", "8g", 0, 0.5, 0.1085], ["Sb", "2b", 0, 0, 0.5], ["Se", "4e", 0, 0, 0.1899]], "relaxed_in": "r²SCAN+rVV10", "starting_structure": "a calculated one from the Alexandria database"}, "values": {"sites": {"Pd1": {"Vzz_1e21_V_per_m2": null}, "Pd2": {"Vzz_1e21_V_per_m2": null}, "Sb": {"Vzz_1e21_V_per_m2": 1.9, "asymmetry": 0.0, "Vzz_axis": "along c", "isotope": "121Sb", "quadrupole_coupling_size_MHz": 25.0, "highest_NQR_line_MHz": 7.49}, "Se": {"Vzz_1e21_V_per_m2": 2.6, "asymmetry": 0.0}}}, "ground_state": {"method": "r²SCAN+rVV10", "program": "dft", "energy_above_hull_meV_per_atom": 69, "magnetic_order": "none"}, "notes_on_the_results": {"notes": ["In 10²¹ V/m², Vzz comes out as −3.71 (asymmetry 0.00) at Pd1 and +4.58 (asymmetry 0.94) at Pd2. That isn't given as a value, since it's what is left of large parts that cancel, on which our codes have disagreed.", "By Löwdin's projections, Sb's p orbital along the axis of Vzz holds 1.05 electrons, and the two across it 1.07 each on average. These counts move charge from anions to cations, so they compare only between sites with like neighbours, and to about 0.03 electron. In our tests an imbalance of under 0.2 electron followed the gradient poorly.", "At Se, a coarser mesh of k-points may change the gradient by up to a quarter, or by 0.04 × 10²¹ V/m² where it is small.", "Where the asymmetry is near 1, Vzz's sign and axis say little."]}, "run_times": {"this_property": ["r²SCAN+rVV10 single point with electric field gradients, 2 runs (8 atoms): 11 s (1,600 k-points) and 13 s (2,700 k-points) on 16 vCPUs (AMD EPYC).", "r²SCAN+rVV10 single point (8 atoms, 576 k-points): 24 s on 4 vCPUs (AMD EPYC).", "Together these used 8.0 vCPU-minutes."]}}